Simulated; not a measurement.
{"formula": "Zr2Ta4Al3C3", "space_group": "C2/c", "property": "electric field gradients and quadrupole couplings", "method": {"name": "r²SCAN", "program": "dft", "known_error": "In our tests on 74 crystals, 83 quadrupole couplings of various elements lay typically 10% from the measured ones, and within 25% four times in five, though small ones can be far off."}, "notes": ["The gradients are for atoms at rest. Vzz is the tensor's principal value of largest size. A coupling is the size of eQVzz/h, for the isotope's tabulated quadrupole moment Q (Stone, IAEA, INDC(NDS)-0833, 2021). A site's number counts its element's sites in the structure's order.", "Spin–orbit coupling is left out, which can move the gradients at and beside Ta. In our tests it moved some heavy elements' by next to nothing, and Bi's in Bi₂Se₃ by over half."], "caution": "Some of these results are doubtful; see the notes after them.", "values": {"sites": {"Zr": {"Vzz_1e21_V_per_m2": 4.45, "asymmetry": 0.34, "isotope": "91Zr", "quadrupole_coupling_size_MHz": 19.0, "highest_NQR_line_MHz": 5.56}, "Ta1": {"Vzz_1e21_V_per_m2": 6.32, "asymmetry": 0.39, "isotope": "181Ta", "quadrupole_coupling_size_MHz": 485, "highest_NQR_line_MHz": 102}, "Ta2": {"Vzz_1e21_V_per_m2": 6.25, "asymmetry": 0.38, "isotope": "181Ta", "quadrupole_coupling_size_MHz": 479, "highest_NQR_line_MHz": 101}, "Al1": {"Vzz_1e21_V_per_m2": -3.44, "asymmetry": 0.61, "Vzz_axis": "at 88° to its shortest bond (to Al)", "isotope": "27Al", "quadrupole_coupling_size_MHz": 12.2, "highest_NQR_line_MHz": 3.44}, "Al2": {"Vzz_1e21_V_per_m2": -3.54, "asymmetry": 0.66, "Vzz_axis": "at 89° to its shortest bond (to Al)", "isotope": "27Al", "quadrupole_coupling_size_MHz": 12.5, "highest_NQR_line_MHz": 3.51}, "C1": {"Vzz_1e21_V_per_m2": 1.05, "asymmetry": 0.16}, "C2": {"Vzz_1e21_V_per_m2": -0.63, "asymmetry": 0.64}}}, "structure": {"cell": {"a": 9.477, "b": 5.463, "c": 14.357, "beta": 103.01}, "sites": [["Zr", "8f", 0.0443, 0.0811, 0.8934], ["Ta", "8f", 0.1112, 0.409, 0.0825], ["Ta", "8f", 0.2255, 0.4201, 0.4175], ["Al", "4e", 0, 0.4521, 0.25], ["Al", "8f", 0.2315, 0.1458, 0.2513], ["C", "4c", 0.25, 0.25, 0], ["C", "8f", 0.0838, 0.2512, 0.5001]], "relaxed_in": "r²SCAN", "starting_structure": "a calculated one from the Open Quantum Materials Database"}, "ground_state": {"method": "r²SCAN", "program": "dft", "energy_above_hull_meV_per_atom": 0, "magnetic_order": "none"}, "notes_on_the_results": {"notes": ["By Löwdin's projections, Al1's p orbital along the axis of Vzz holds 1.01 electrons, and the two across it 0.73 each on average; Al2's p orbital along the axis of Vzz holds 1.02 electrons, and the two across it 0.74 each on average. These counts move charge from anions to cations, so they compare only between sites with like neighbours, and to about 0.03 electron. In our tests such counts followed large changes of a gradient, but not always those of about 10%.", "At Zr, Ta1, Ta2, C1 and C2, a coarser mesh of k-points may change the gradient by up to a quarter, or by 0.04 × 10²¹ V/m² where it is small."]}, "run_times": {"this_property": ["r²SCAN single point with electric field gradients, 2 runs (24 atoms): 15 s (243 k-points) and 29 s (576 k-points) on 16 vCPUs (AMD EPYC).", "r²SCAN single point (24 atoms, 243 k-points): 23 s on 16 vCPUs (AMD EPYC).", "Together these used 18 vCPU-minutes."]}}